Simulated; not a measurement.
{"material": "amorphous SiO₂/largely crystalline HfO₂ with an oxide layer of 50% Ge and 50% Ra", "family": "dipole layers between amorphous silica and largely crystalline hafnia", "design": {"dopant": "Ra", "codopant": "Ge", "share": 50}, "added_cations_1e14_per_cm2": {"Ge": 3.63, "Ra": 3.63}, "method": "Learned potentials made this structure. NEP89 quenched the two films, and PET-MAD relaxed them, and then, with every mass set to 25 u, melted the middle of the stack at 5000 K, held it at 3200 K for 4.5 ps, cooled it to 1400 K in 9 ps and then to 100 K, and relaxed it. r²SCAN at 500 eV (PAW, Γ point, dipole correction) then relaxed it for up to 12 steps, towards 0.12 eV/Å. Atoms tagged 0 stayed where the potentials put them, and those tagged 2 moved as one body. The undoped stacks' and crystalline oxides' values were calculated beforehand in the DFT code, with the same PAW files. A threshold shift is the vacuum step of a blank, which is the same stack with a layer of HfO₂, less this stack's.", "check_against_measurements": "This method missed its check: for six elements, differences between mean shifts were 0.32 V off, where 0.25 was allowed and predicting no change gives 0.44. That supports a large change's direction, and not its size. The other quantities are unchecked. No measured shift was compared for Ge. No measured shift was compared for Ra.", "limits": "There is no silicon channel, gate metal or fixed charge, and the layer was put at the interface by hand. The potentials have no explicit long-range electrostatics. PET-MAD's energies favour large dipoles more than r²SCAN's do, so it probably exaggerates differences between layers. The slab's free faces can set its gap. The melt's height is fixed by an assumed volume for each oxide, which the added thickness mostly repeats.", "note": "This is one small glass. Its step scatters from glass to glass by 0.6 to 1.2 V, depending on the layer, so only the mean of many is a prediction. A state's shares are as the DFT code divides it among the atoms, and another division would give other shares.", "zero_of_the_shifts": "The blank only adds HfO₂ to HfO₂, which should shift nothing, yet its vacuum step lies 0.26 ± 0.05 V from that of the stack with no layer, for an unknown cause. So the zero of these shifts is unsure by about that much, and those from the blank were mostly more negative than the measured ones.", "threshold_shift_of_all_cells_V": {"mean": -0.895, "standard_error": 0.082, "cells": 118, "mean_from_the_stack_with_no_layer": -0.644}, "r2SCAN": {"vacuum_step_hafnia_less_silica_eV": -2.424, "slab_gap_eV": 2.756, "highest_filled_state_shares": {"Si": 0.05, "O": 0.95, "Hf": 0.0, "Ge": 0.0, "Ra": 0.01}, "lowest_empty_state_shares": {"Si": 0.0, "O": 0.49, "Hf": 0.38, "Ge": 0.09, "Ra": 0.03}, "threshold_shift_V": 0.798, "largest_force_left_eV_per_angstrom": 0.118, "dopants": {"Ge": {"effective_coordination_number": 4.11, "oxygen_bond_angstrom": 1.783, "share_of_its_oxygens_on_Si": 0.06, "share_of_its_oxygens_on_Hf": 0.75}, "Ra": {"effective_coordination_number": 6.06, "oxygen_bond_angstrom": 2.842, "share_of_its_oxygens_on_Si": 0.36, "share_of_its_oxygens_on_Hf": 0.5}}, "Si_O_Si_bridges": 47, "oxygens_on_one_Si": 3, "O_O_bonds": 0}, "structure_from_the_learned_potentials": {"cell_angstrom": [10.5, 10.5, 30.0], "elements": "Si Si O O Si O O Si O Si Si Si O O O O Si Si O O O O Si O O O O O Si O Si O O O O O Si O Si O Si O O O O O O O O O Si O Si Si Si Si O Si O O O O O Si Si O O O O O O Si O O O O O O Hf O O O O O Hf O O Hf O Hf O O Hf O O O Hf Hf O Hf Hf O O Hf O O O O Hf Hf O Hf Hf Hf O O O O Hf O O O O O O O Hf O Hf Hf O O Hf O O O O Hf Hf Hf O Hf O O O O O O Ge O O Ra Ra O O Ge O Ge O O O Ge Ra Ra", "tags": "10011110111001011101001010100101101010011100011111101000111000010011101011221221211222222111112112122221121222212121111222111111212221212121112211111111111111111111", "positions_angstrom": [[6.132, 3.058, 11.954], [10.06, 7.42, 6.541], [2.42, 7.739, 7.679], [3.568, 8.123, 10.031], [10.234, 10.172, 13.749], [0.698, 3.461, 9.755], [6.051, 5.827, 10.23], [6.4, 3.985, 7.087], [5.428, 10.121, 10.702], [1.031, 4.047, 11.242], [7.535, 0.899, 12.803], [7.18, 6.887, 6.234], [9.618, 8.591, 7.592], [1.991, 5.239, 11.58], [2.889, 2.609, 8.603], [0.653, 9.336, 10.038], [2.062, 1.303, 12.325], [7.253, 4.799, 9.795], [6.654, 5.325, 6.144], [10.085, 4.509, 11.985], [2.307, 5.9, 5.883], [6.117, 7.909, 5.504], [4.833, 5.363, 11.22], [0.992, 3.598, 7.077], [4.092, 4.294, 10.248], [8.722, 7.001, 5.675], [10.326, 7.05, 11.081], [6.251, 1.048, 8.651], [8.091, 9.01, 7.957], [5.36, 4.403, 12.459], [3.432, 8.661, 8.529], [2.13, 0.746, 10.816], [10.029, 9.148, 12.496], [0.709, 1.144, 8.524], [7.047, 3.472, 10.696], [4.889, 4.062, 7.656], [9.323, 5.886, 11.525], [2.571, 5.163, 8.358], [4.986, 8.916, 6.129], [1.94, 8.152, 12.105], [1.533, 0.079, 9.459], [7.709, 0.787, 11.189], [0.806, 8.001, 5.636], [0.138, 6.085, 7.301], [6.625, 2.439, 6.506], [8.84, 0.596, 13.711], [3.495, 0.959, 13.034], [8.27, 6.351, 12.683], [0.992, 0.609, 13.306], [8.599, 5.569, 10.137], [3.504, 8.055, 11.64], [2.778, 10.134, 8.522], [0.498, 8.453, 11.401], [1.266, 2.675, 8.412], [3.678, 4.028, 8.723], [6.469, 0.862, 7.026], [4.201, 6.628, 12.005], [4.867, 0.23, 12.174], [5.181, 1.84, 11.601], [7.447, 4.266, 8.286], [7.717, 10.283, 6.97], [4.834, 8.659, 7.735], [3.55, 8.438, 5.442], [6.75, 0.172, 9.972], [1.484, 5.181, 7.132], [7.299, 7.582, 7.72], [1.609, 2.843, 12.236], [7.742, 9.49, 9.445], [9.756, 6.254, 15.095], [5.354, 0.035, 6.101], [4.192, 9.201, 12.532], [2.321, 7.546, 6.064], [2.9, 9.787, 18.706], [7.588, 2.711, 18.878], [3.74, 4.328, 24.507], [6.185, 7.822, 24.554], [2.689, 4.42, 20.929], [6.505, 6.07, 22.742], [7.622, 0.822, 23.022], [5.157, 8.286, 15.754], [3.784, 6.067, 22.546], [2.959, 5.338, 18.55], [2.778, 7.756, 20.789], [9.039, 9.57, 22.546], [7.622, 4.321, 23.028], [8.993, 7.823, 24.503], [3.739, 0.823, 24.498], [2.373, 7.819, 23.024], [6.18, 0.818, 24.547], [1.285, 4.497, 19.342], [7.824, 0.87, 20.906], [5.167, 0.834, 20.469], [9.205, 9.813, 20.435], [5.139, 4.229, 19.992], [8.986, 0.824, 24.499], [5.158, 6.684, 18.52], [3.969, 6.204, 20.308], [10.287, 6.07, 24.131], [10.293, 1.186, 20.186], [2.374, 4.322, 23.028], [5.038, 9.568, 24.126], [6.504, 2.572, 22.74], [1.259, 9.571, 22.744], [3.952, 3.845, 17.502], [2.454, 2.653, 19.009], [6.184, 4.317, 24.558], [5.341, 7.773, 20.757], [9.032, 2.576, 22.546], [5.036, 6.069, 24.134], [2.37, 0.822, 23.027], [3.783, 2.578, 22.548], [9.144, 5.901, 20.461], [7.625, 7.82, 23.028], [3.929, 2.441, 20.402], [1.254, 6.07, 22.737], [7.933, 9.732, 18.932], [10.253, 4.108, 20.632], [4.894, 2.119, 18.264], [8.923, 2.567, 20.495], [8.991, 4.328, 24.504], [3.786, 9.568, 22.542], [1.253, 2.571, 22.737], [2.623, 0.779, 20.878], [1.008, 0.984, 17.185], [0.333, 3.724, 17.744], [0.227, 3.039, 15.094], [1.453, 0.538, 19.109], [8.264, 7.83, 20.733], [10.286, 9.57, 24.133], [5.571, 6.378, 16.511], [0.935, 7.818, 24.554], [0.929, 0.822, 24.556], [5.035, 2.571, 24.133], [7.692, 5.846, 18.998], [0.934, 4.318, 24.554], [7.716, 4.307, 20.89], [3.742, 7.821, 24.496], [4.012, 9.471, 20.363], [10.284, 2.571, 24.131], [6.702, 7.914, 19.223], [7.881, 8.542, 14.708], [6.359, 0.743, 18.749], [6.509, 9.569, 22.734], [9.032, 6.072, 22.546], [4.046, 5.274, 16.0], [2.773, 2.868, 16.215], [7.2, 2.517, 13.118], [6.976, 5.873, 15.127], [8.279, 6.816, 14.378], [6.032, 4.41, 17.427], [6.623, 0.181, 16.626], [10.237, 7.96, 17.1], [8.234, 3.445, 15.443], [6.165, 0.138, 13.269], [0.187, 6.244, 19.304], [6.748, 9.05, 16.001], [7.27, 7.806, 17.199], [6.713, 4.311, 19.125], [0.146, 9.531, 15.135], [0.285, 9.371, 19.375], [5.424, 9.459, 18.805], [1.023, 2.621, 16.541], [1.888, 5.12, 14.134], [3.332, 10.389, 15.628]]}, "structure_after_r2SCAN": {"cell_angstrom": [10.5, 10.5, 30.0], "elements": "Si Si O O Si O O Si O Si Si Si O O O O Si Si O O O O Si O O O O O Si O Si O O O O O Si O Si O Si O O O O O O O O O Si O Si Si Si Si O Si O O O O O Si Si O O O O O O Si O O O O O O Hf O O O O O Hf O O Hf O Hf O O Hf O O O Hf Hf O Hf Hf O O Hf O O O O Hf Hf O Hf Hf Hf O O O O Hf O O O O O O O Hf O Hf Hf O O Hf O O O O Hf Hf Hf O Hf O O O O O O Ge O O Ra Ra O O Ge O Ge O O O Ge Ra Ra", "tags": "10011110111001011101001010100101101010011100011111101000111000010011101011221221211222222111112112122221121222212121111222111111212221212121112211111111111111111111", "positions_angstrom": [[6.206, 3.086, 11.955], [10.06, 7.42, 6.541], [2.42, 7.739, 7.679], [3.593, 8.129, 10.028], [10.28, 10.17, 13.65], [0.674, 3.456, 9.733], [6.082, 5.846, 10.22], [6.4, 3.985, 7.087], [5.45, 10.128, 10.698], [1.04, 4.081, 11.188], [7.571, 0.905, 12.791], [7.18, 6.887, 6.234], [9.618, 8.591, 7.592], [2.026, 5.267, 11.452], [2.889, 2.609, 8.603], [0.695, 9.328, 9.992], [2.091, 1.364, 12.264], [7.289, 4.831, 9.781], [6.654, 5.325, 6.144], [10.11, 4.564, 11.927], [2.307, 5.9, 5.883], [6.117, 7.909, 5.504], [4.865, 5.373, 11.209], [0.992, 3.598, 7.077], [4.14, 4.294, 10.231], [8.722, 7.001, 5.675], [10.396, 7.054, 10.992], [6.251, 1.048, 8.651], [8.091, 9.01, 7.957], [5.401, 4.416, 12.44], [3.432, 8.661, 8.529], [2.139, 0.778, 10.774], [10.051, 9.166, 12.397], [0.709, 1.144, 8.524], [7.157, 3.531, 10.734], [4.889, 4.062, 7.656], [9.358, 5.926, 11.423], [2.571, 5.163, 8.358], [4.986, 8.916, 6.129], [1.967, 8.154, 12.098], [1.541, 0.09, 9.439], [7.748, 0.79, 11.176], [0.806, 8.001, 5.636], [0.138, 6.085, 7.301], [6.625, 2.439, 6.506], [8.887, 0.578, 13.684], [3.534, 1.032, 12.946], [8.28, 6.444, 12.525], [1.044, 0.617, 13.234], [8.646, 5.618, 10.03], [3.538, 8.067, 11.631], [2.778, 10.134, 8.522], [0.545, 8.45, 11.346], [1.266, 2.675, 8.412], [3.678, 4.028, 8.723], [6.469, 0.862, 7.026], [4.236, 6.642, 12.002], [4.907, 0.268, 12.151], [5.267, 1.866, 11.569], [7.447, 4.266, 8.286], [7.717, 10.283, 6.97], [4.834, 8.659, 7.735], [3.55, 8.438, 5.442], [6.774, 0.179, 9.969], [1.484, 5.181, 7.132], [7.299, 7.582, 7.72], [1.622, 2.893, 12.196], [7.754, 9.489, 9.445], [9.713, 6.188, 14.969], [5.354, 0.035, 6.101], [4.185, 9.242, 12.53], [2.321, 7.546, 6.064], [3.048, 9.714, 18.527], [7.724, 2.654, 18.677], [3.902, 4.242, 24.323], [6.347, 7.736, 24.371], [2.813, 4.334, 20.758], [6.667, 5.984, 22.558], [7.784, 0.736, 22.838], [5.145, 8.24, 15.587], [3.946, 5.981, 22.362], [3.07, 5.229, 18.393], [2.898, 7.67, 20.624], [9.201, 9.484, 22.362], [7.784, 4.235, 22.844], [9.155, 7.736, 24.319], [3.901, 0.737, 24.314], [2.536, 7.733, 22.84], [6.342, 0.731, 24.363], [1.384, 4.398, 19.168], [7.968, 0.802, 20.727], [5.304, 0.747, 20.324], [9.346, 9.739, 20.241], [5.29, 4.177, 19.882], [9.149, 0.738, 24.315], [5.233, 6.623, 18.377], [4.089, 6.113, 20.117], [10.449, 5.984, 23.948], [10.427, 1.11, 19.99], [2.536, 4.235, 22.845], [5.2, 9.482, 23.942], [6.666, 2.486, 22.556], [1.421, 9.484, 22.56], [4.031, 3.757, 17.304], [2.577, 2.566, 18.841], [6.346, 4.231, 24.374], [5.472, 7.679, 20.61], [9.194, 2.489, 22.362], [5.198, 5.982, 23.95], [2.532, 0.736, 22.843], [3.945, 2.492, 22.364], [9.265, 5.817, 20.268], [7.787, 7.734, 22.844], [4.081, 2.359, 20.2], [1.416, 5.983, 22.553], [8.085, 9.64, 18.742], [10.389, 4.032, 20.49], [5.039, 2.099, 18.197], [9.067, 2.49, 20.296], [9.153, 4.242, 24.32], [3.948, 9.482, 22.358], [1.415, 2.484, 22.553], [2.76, 0.692, 20.703], [1.088, 0.881, 17.025], [0.423, 3.574, 17.62], [0.332, 2.973, 14.949], [1.591, 0.447, 18.921], [8.405, 7.746, 20.558], [10.448, 9.483, 23.949], [5.585, 6.343, 16.329], [1.097, 7.732, 24.37], [1.092, 0.736, 24.372], [5.198, 2.484, 23.949], [7.788, 5.765, 18.828], [1.096, 4.232, 24.37], [7.864, 4.218, 20.717], [3.905, 7.735, 24.312], [4.136, 9.393, 20.18], [10.446, 2.485, 23.947], [6.802, 7.832, 19.063], [7.915, 8.536, 14.592], [6.481, 0.665, 18.571], [6.672, 9.483, 22.55], [9.195, 5.986, 22.362], [4.056, 5.23, 15.869], [2.877, 2.743, 16.055], [7.245, 2.515, 13.122], [6.952, 5.854, 14.938], [8.267, 6.802, 14.234], [6.108, 4.361, 17.253], [6.675, 0.128, 16.512], [10.085, 7.996, 16.95], [8.363, 3.502, 15.411], [6.197, 0.139, 13.252], [0.274, 6.134, 19.083], [6.723, 9.018, 15.831], [7.258, 7.761, 17.03], [6.81, 4.229, 18.926], [0.295, 9.46, 14.975], [0.427, 9.286, 19.214], [5.566, 9.384, 18.686], [1.129, 2.516, 16.374], [1.877, 5.154, 14.022], [3.075, 10.127, 15.245]]}, "run_times": ["melt and quench of 2 cells with the learned potential PET-MAD, 64 runs (164 atoms): 2,034 to 4,594 s each on 4 vCPUs (AMD EPYC, Intel Xeon).", "r²SCAN relaxation, 128 runs (164 atoms): 271 to 3,019 s each on 16 vCPUs (AMD EPYC, Intel Xeon).", "HSE06 single point, 4 runs (164 atoms): 438 to 837 s each on 16 vCPUs (AMD EPYC, Intel Xeon)."]}